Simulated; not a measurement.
{"material": "an amorphous solid of 38.3% CaO, 18.5% Al₂O₃, 36.8% SiO₂, 6.5% MgO by moles", "nominal_atomic_percent": {"Al": 12.65, "Ca": 13.09, "Mg": 2.21, "O": 59.46, "Si": 12.59}, "how_its_cells_were_made": "The learned potential PET-MAD-S 1.6 cooled 6 melts of about 100 atoms (starting temperature 3700 to 4200 K) at 82 to 93 K/ps, with its pressure corrected to DFT's, to 45% of their starting temperature, and then to 300 K in a few ps. VASP, in r²SCAN+rVV10 without spin, then relaxed each glass's atoms and volume at 0 K. Springs kept the hot anions from pairing. So fast a quench leaves more disorder than a real glass has, and the composition may really crystallise or unmix.", "cell": "Number 6 of 6. One cell's values scatter about the glass's.", "atoms_in_the_cell": {"Al": 14, "Ca": 13, "Mg": 2, "O": 62, "Si": 13}, "structure": {"method": "A learned potential's quench, last relaxed in r²SCAN+rVV10 by our DFT code.", "cubic_cell_side_angstrom": 11.036, "positions_angstrom": {"Al": [[9.75, 10.91, 4.87], [3.24, 4.64, 8.59], [10.53, 6.52, 2.06], [8.01, 9.08, 7.1], [6.74, 6.09, 2.87], [3.59, 3.27, 5.66], [8.69, 5.43, 0.07], [4.88, 8.71, 6.97], [8.95, 4.69, 3.98], [9.89, 9.6, 2.19], [10.49, 3.55, 1.66], [2.39, 3.29, 2.25], [9.55, 3.56, 7.05], [2.24, 7.47, 6.23]], "Ca": [[1.02, 9.81, 8.21], [5.64, 5.74, 6.45], [10.39, 7.81, 5.34], [4.72, 0.7, 2.57], [2.18, 10.12, 0.86], [3.61, 1.14, 8.28], [8.11, 1.38, 2.25], [1.68, 6.13, 10.91], [5.53, 9.7, 10.59], [7.12, 9.52, 4.22], [0.8, 4.74, 4.8], [5.59, 5.42, 10.97], [6.84, 1.99, 5.46]], "Mg": [[7.91, 8.15, 0.92], [1.42, 10.16, 4.46]], "O": [[4.19, 10.31, 6.77], [9.98, 9.21, 9.4], [2.01, 6.81, 4.46], [9.03, 3.54, 2.62], [6.52, 8.52, 6.42], [10.73, 2.27, 0.54], [5.83, 4.66, 8.63], [10.31, 5.18, 0.81], [0.23, 0.68, 5.22], [3.69, 7.17, 2.32], [7.45, 5.52, 4.33], [3.25, 3.08, 9.5], [3.58, 4.52, 6.91], [9.9, 8.0, 1.46], [3.09, 0.2, 4.35], [4.84, 8.45, 8.75], [8.97, 7.67, 7.6], [7.73, 6.07, 1.41], [8.17, 9.84, 2.28], [7.84, 3.3, 7.49], [10.53, 9.7, 3.8], [2.89, 1.87, 1.21], [8.65, 6.92, 10.18], [6.5, 0.87, 0.8], [1.23, 6.64, 1.99], [10.81, 10.8, 1.29], [6.5, 2.12, 9.32], [6.11, 7.75, 3.08], [3.74, 6.1, 9.57], [2.82, 8.38, 10.57], [2.83, 4.28, 0.8], [0.82, 3.67, 2.75], [5.65, 0.07, 4.67], [1.74, 0.69, 7.32], [4.38, 1.75, 6.17], [2.37, 7.88, 8.07], [5.07, 3.04, 0.27], [5.28, 3.98, 5.1], [10.03, 4.89, 8.05], [1.81, 2.84, 5.71], [8.42, 0.87, 4.41], [10.12, 6.04, 3.67], [10.66, 2.25, 7.23], [1.09, 0.25, 10.19], [6.11, 2.44, 3.21], [4.04, 7.41, 6.17], [4.51, 0.67, 10.25], [4.58, 9.66, 1.75], [1.93, 9.04, 2.88], [1.53, 4.93, 8.89], [0.83, 6.23, 6.63], [5.69, 7.63, 0.57], [7.82, 4.21, 10.23], [9.68, 4.01, 5.38], [7.7, 9.52, 10.6], [9.41, 0.58, 10.18], [1.2, 8.91, 6.0], [8.96, 9.59, 5.75], [5.44, 4.96, 2.48], [3.56, 3.34, 3.58], [7.94, 10.43, 8.2], [0.04, 6.95, 9.14]], "Si": [[8.69, 10.28, 9.63], [7.04, 3.62, 8.89], [2.23, 7.47, 2.99], [3.46, 7.72, 9.24], [5.75, 1.64, 10.68], [0.86, 1.66, 6.39], [3.44, 2.95, 0.06], [5.21, 3.73, 3.49], [9.6, 7.63, 9.09], [4.95, 8.1, 1.94], [0.36, 5.69, 8.1], [10.83, 0.76, 11.0], [4.24, 0.25, 5.46]]}}, "density": {"method": "The volume that VASP's r²SCAN+rVV10 gave after the learned potential's quench.", "known_error": "It was 4% from the measured density (root mean square) in 45 oxide glasses and dense films.", "g_per_cm3": 2.85}, "thermal_conductivity": {"method": "Calculated by the harmonic theory of Allen and Feldman, in r²SCAN+rVV10 without spin, by our plane-wave PAW DFT code. That relaxed the cell's atoms again at its volume, to 0.003 eV/Å, and found its force constants by perturbation theory, at 500 eV and Γ. They were interpolated to 4×4×4 wavevectors, with the long-ranged forces of the Born charges. A mode's diffusivity sums its couplings to the others by the heat flux, and we gave that sum's delta function a Gaussian's standard deviation of 1.3 meV, which is four spacings of the lower half of the modes. The modes have Bose–Einstein statistics, and the structure is frozen at every temperature. Anharmonicity, the long free paths of sound waves, any electrons' heat and a film's interfaces are left out.", "known_error": "It usually reads low, and it failed its check on films. For about 55 bulk oxide glasses at room temperature, it gave a median 0.8 of the measured value, and 0.65 to 1.1 for eight in ten. About a quarter of those were measured as diffusivities, which we multiplied by our own heat capacities. For 19 oxide and nitride films the median was 0.8 too, but that range was 0.5 to 1.6, and it predicted the changes between one laboratory's films no better than assuming none. In–Zn and In–Ga–Zn oxides read 0.45 to 0.75, and no oxide of Hf or Zr could be checked. Other temperatures are nearly unchecked, and the cold values can be much lower still, as Si₃N₄'s was at 100 K.", "cautions": ["Some of these results are doubtful; see the notes after them."], "at_300_k_w_per_m_k": 0.972, "along_x_y_and_z_at_300_k_w_per_m_k": [1.0, 0.911, 1.0], "by_temperature_w_per_m_k": {"100 K": 0.479, "150 K": 0.677, "200 K": 0.811, "250 K": 0.905, "300 K": 0.972, "400 K": 1.06, "500 K": 1.11, "600 K": 1.14}, "notes_on_the_results": {"cautions": ["In this cell, some interpolated modes away from Γ are imaginary, and are left out."]}}, "dielectric_response": {"method": "Perturbation theory in r²SCAN+rVV10 by our DFT code, on a shifted 2×2×2 mesh, with the ions' part from the harmonic modes at Γ. One soft mode can dominate that part in a cell.", "known_error": "These weren't themselves checked against measurements. In 356 oxide cells both constants were a median 2% above those of a method in VASP, whose static constant erred by about 25% against measured oxides. That one was 1.6 to 1.8 times too high for five of nine films with much La or Zr, and only 0.4 to 0.6 of the four highest measured constants, those of Nb₂O₅, SrTa₂O₆, LaLuO₃ and a bismuth borate.", "electronic_dielectric_constant": 2.68, "static_dielectric_constant": 8.81, "mean_born_charges_e": {"Al": 2.6, "Ca": 2.36, "Mg": 2.01, "O": -1.78, "Si": 3.02}}, "run_times": ["r²SCAN+rVV10 relaxation, perturbation theory with a field and Allen–Feldman sums in our DFT code (104 atoms): 427 s on 16 vCPUs (AMD EPYC)."]}